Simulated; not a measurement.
{"series": "Al(CH3)3* → Al(CH3)2* + CH3* on Rh(111)", "what_changes": "the layer that covers the face", "about": "These values are gathered from the members' own records, and the series may have further members that aren't given here. A pair of members is compared in the methods that have both. The methods disagree on it if two put it in opposite orders, each by more than any stated margin, and it's otherwise too close to tell if one is within that margin. Signs are counted likewise. A percentage is null where the mean size is within the margin. Agreement between methods doesn't show that they're right.", "quantities": [{"quantity": "the top above the free molecule, in eV", "methods_and_checks": ["Plane-wave PAW DFT. rev-vdW-DF2 made the structures and vibrations, from starts that learned potentials proposed, and r²SCAN+rVV10, optB88-vdW and RPBE are single points on those structures. optB88-vdW is close kin to rev-vdW-DF2, so their agreement shows little. RPBE has no dispersion, so it binds large fragments too weakly, to the slab and to each other. A star marks what is adsorbed. Energies are electronic, with no zero-point energy unless they say so. PET-MAD ran with D3 dispersion. A covered cell keeps its whole layer, and no barrier to getting through that is counted. Against 15 barriers of small molecules on Ru, Rh, Ir and NiAl, derived from measurements (three are those of functionals that match molecular beams, one of them RPBE), the mean absolute error was 0.41 eV (46% of the mean size) in rev-vdW-DF2, 0.50 (55%) in r²SCAN+rVV10, 0.35 (39%) in optB88-vdW and 0.16 (18%) in RPBE. On average rev-vdW-DF2 put the 7 from the gas 0.56 eV (77%) too low, the 5 splittings on the surface 0.29 eV (31%) too low and the 3 recombinations 0.28 eV (22%) too high. In rev-vdW-DF2, 29 differences between them of over 0.2 eV (0.87 on average) were 58% off, and 86% had the right sign. So rev-vdW-DF2 missed our pass mark (0.2 eV and 25%, with differences under 50% off and 85% right in sign). RPBE met it. Trends between faces are barely tested. No measured case had a halogen, a precursor or a large ligand, or was on Mo or a silicide. That check is of clean faces. Among spectators only two values were checked, water's binding among O on Ru and CO's barrier to burning among O on Rh (with 0.44 of a layer, against the measured 0.5), and the mean absolute error was 0.18 eV (20% of the mean size) in rev-vdW-DF2, 0.33 (37%) in r²SCAN+rVV10, 0.18 (21%) in optB88-vdW and 0.27 (30%) in RPBE. These are too few for a pass."], "members": [{"member": "none", "rev-vdW-DF2": -2.22, "r²SCAN+rVV10": -2.64, "optB88-vdW": -2.15, "RPBE": -0.84}, {"member": "acac*, 2 in the cell, or 1.3 a nm² (acac is acetylacetonate, C5H7O2)", "rev-vdW-DF2": -2.18, "r²SCAN+rVV10": -2.58, "optB88-vdW": -2.17, "RPBE": -0.72}, {"member": "hfac*, 2 in the cell, or 1.3 a nm² (hfac is hexafluoroacetylacetonate, C5HO2F6)", "note": "Its own record lists doubts.", "rev-vdW-DF2": -2.26, "r²SCAN+rVV10": -2.6, "optB88-vdW": -2.3, "RPBE": -0.69}, {"member": "acac*, 3 in the cell, or 1.9 a nm² (acac is acetylacetonate, C5H7O2)", "note": "Its own record lists doubts.", "rev-vdW-DF2": -1.88, "r²SCAN+rVV10": -2.16, "optB88-vdW": -1.84, "RPBE": -0.04}, {"member": "Me-amd*, 4 in the cell, or 2.5 a nm² (Me-amd is N,N'-dimethylacetamidinate, C4H9N2)", "note": "The Al–C distance is already 2.77 Å in the minimum before this saddle, which is past what counts as a bond. Its own record lists doubts.", "r²SCAN+rVV10": -2.18, "optB88-vdW": -1.68, "RPBE": 0.92}, {"member": "CH3*, 3 in the cell, or 3.0 a nm²", "note": "On the lowest proposed path DFT couldn't converge this step's saddle, so the barrier is only an estimate, which may be too high or too low. Its own record lists doubts. ", "rev-vdW-DF2": -1.94, "r²SCAN+rVV10": -2.09, "optB88-vdW": -2.28, "RPBE": -0.96}, {"member": "Cl*, 6 in the cell, or 6.0 a nm²", "note": "Its own record lists doubts. ", "rev-vdW-DF2": -1.49, "r²SCAN+rVV10": -1.8, "optB88-vdW": -1.55, "RPBE": 0.25}, {"member": "CH3*, 7 in the cell, or 7.0 a nm²", "note": "The saddle's mode hardly changes the reacting Al–C distance, so it's mainly another motion, such as a turn, a slide or an approach to the slab. Its own record lists doubts.", "rev-vdW-DF2": 0.16, "r²SCAN+rVV10": -0.07, "optB88-vdW": -0.01, "RPBE": 2.25}, {"member": "F*, 10 in the cell, or 9.9 a nm²", "note": "On the lowest proposed path DFT couldn't converge this step's saddle, so the barrier is only an estimate, which may be too high or too low.", "rev-vdW-DF2": -4.11, "r²SCAN+rVV10": -4.43, "optB88-vdW": -4.14, "RPBE": -2.36}, {"member": "Al*, 12 in the cell, or 11.9 a nm²", "note": "On the lowest proposed path DFT found no saddle, and its start relaxed straight to the products. Its own record lists doubts.", "r²SCAN+rVV10": -0.91, "optB88-vdW": -0.73, "RPBE": 0.08}]}]}